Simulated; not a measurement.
{"formula": "Y4GaSbTe2", "space_group": "P2/m", "property": "relaxed structure and formation energy", "method": {"name": "r²SCAN+rVV10", "program": "dft"}, "notes": ["A learned potential took the relaxation's first steps, and DFT finished it. No distortion of lower symmetry was looked for, except any that an order of spins or orbitals brings, so the crystal may be unstable against one.", "The values with spin–orbit coupling rest on a further run, with no atom moved. All the others leave it out.", "The hull is built from a list of measured and predicted phases of these elements, in the same method. Most of those were relaxed by a learned potential and then loosely by DFT, which in a few left the potential's cell as it was.", "In our tests the cohesive energies of 22 transition metals missed by 0.4 eV per atom on average, and a compound carries its elements' errors in proportion.", "The states at the Fermi level are averaged over about 0.1 eV.", "A label such as Y1 counts that element's sites, in the structure's order.", "Our list of phases has no other structure of this formula, so none was compared."], "structure": {"cell": {"a": 7.517, "b": 4.247, "c": 7.557, "beta": 108.71}, "sites": [["Y", "2m", 0.2432, 0, 0.7697], ["Y", "2n", 0.2342, 0.5, 0.2293], ["Ga", "1a", 0, 0, 0], ["Sb", "1e", 0.5, 0.5, 0], ["Te", "1f", 0, 0.5, 0.5], ["Te", "1g", 0.5, 0, 0.5]], "relaxed_in": "r²SCAN+rVV10", "before_relaxation": {"source": "a calculated one from the Alexandria database", "space_group": "P2/m", "cell": {"a": 7.563, "b": 4.256, "c": 7.601, "beta": 108.61}, "sites": [["Y", "2m", 0.2435, 0, 0.7687], ["Y", "2n", 0.2355, 0.5, 0.231], ["Ga", "1a", 0, 0, 0], ["Sb", "1e", 0.5, 0.5, 0], ["Te", "1f", 0, 0.5, 0.5], ["Te", "1g", 0.5, 0, 0.5]]}}, "values": {"formation_energy_eV_per_atom": -1.348, "energy_above_hull_meV_per_atom": 27, "cohesive_energy_eV_per_atom": 4.87, "band_gap_eV": 0.0, "states_at_fermi_level_per_eV_per_atom": 0.25, "unenhanced_sommerfeld_coefficient_mJ_per_K2_per_mol_of_atoms": 0.6, "density_g_per_cm3": 5.83, "volume_Å3_per_atom": 28.56, "magnetic_order": "none", "formation_energy_with_spin_orbit_eV_per_atom": -1.345, "band_gap_with_spin_orbit_eV": 0.0, "states_at_fermi_level_with_spin_orbit_per_eV_per_atom": 0.25, "dimensions_of_bonding": 3, "is_polar": false, "nearest_neighbours_Å": {"Y–Ga": 2.9, "Y–Sb": 3.02, "Y–Te": 3.1}, "neighbours": {"Y1": "1 Ga at 2.90 Å, 2 Sb at 3.02 Å and 3 Te (2 at 3.10 and 1 at 3.23 Å)", "Y2": "2 Ga at 2.94 Å, 1 Sb at 3.04 Å and 3 Te (1 at 3.10 and 2 at 3.17 Å)", "Ga": "6 Y (2 at 2.90 and 4 at 2.94 Å) [octahedron]", "Sb": "6 Y (4 at 3.02 and 2 at 3.04 Å) [octahedron, angles 85 to 95°]", "Te1": "6 Y at 3.10 Å [TeY₆ octahedron, angles 85 to 95°]", "Te2": "6 Y (4 at 3.17 and 2 at 3.23 Å) [TeY₆ octahedron, angles 84 to 96°]"}, "lowest_mixture_of_other_formulas": [{"formula": "Y4GaTe3", "space_group": "P2/c", "share_of_atoms": 0.6, "formation_energy_eV_per_atom": -1.428, "structure_is_from": "Alexandria"}, {"formula": "Y6Sb5Te", "space_group": "C2/m", "share_of_atoms": 0.3, "formation_energy_eV_per_atom": -1.47, "structure_is_from": "Alexandria"}, {"formula": "YGa", "space_group": "Cmcm", "share_of_atoms": 0.1, "formation_energy_eV_per_atom": -0.773, "structure_is_from": "the Materials Project"}], "energy_above_that_mixture_meV_per_atom": 27}, "notes_on_the_results": {"notes": ["Through its 3 Te, each Y shares edges with 3 Y, and corners with 9 Y (Y–Te–Y 84 to 180°). That count leaves out Ga and Sb.", "The formation energy is relative to hcp Y (ferromagnetic in r²SCAN+rVV10, unlike the real metal; the moments lower that metal by about 40 meV per Y atom), α-Ga, rhombohedral Sb and trigonal Te.", "No lower state came from starting with parallel spins.", "Its electrons could fill whole bands, but these overlap the next by at least 0.71 eV."], "on_the_method": {"known_error": "On compounds with a large volume per atom in our tests, it missed measured formation enthalpies by 0.06 eV per atom and volumes by 1.7% on average. Its competing phases and elements may have used any of our builds. Put on one zero, their energies agreed within 0.13 meV per atom in nine of ten, but about one magnetic run in fifty ended in another state."}}, "run_times": {"relaxation_and_ground_state": ["The learned potential PET-MAD, first guess at the structure, which DFT may not use (8 atoms): 16 s on 4 vCPUs (AMD EPYC).", "r²SCAN+rVV10 single point, 2 runs (8 atoms): 14 s (48 k-points, spin-polarised) and 15 s (144 k-points, light settings) on 4 vCPUs (AMD EPYC).", "r²SCAN+rVV10 single point, 3 runs (8 atoms): from 5 s to 6 s (both of those: 144 k-points, spin-polarised, light settings) on 16 vCPUs (AMD EPYC), summing to 16 s.", "r²SCAN+rVV10 relaxation (8 atoms, 168 k-points, 5 steps): 13 s on 16 vCPUs (AMD EPYC).", "r²SCAN+rVV10 single point with band energies (8 atoms, 224 k-points, bands at 295 k-points): 12 s on 16 vCPUs (AMD EPYC).", "r²SCAN+rVV10 single point with density of states (8 atoms, 80 k-points, 640-point k-mesh for the density of states): 7 s on 16 vCPUs (AMD EPYC).", "r²SCAN+rVV10+SOC single point with density of states (8 atoms, 80 k-points, 640-point k-mesh for the density of states): 40 s on 16 vCPUs (AMD EPYC).", "Together these used 26 vCPU-minutes."]}}